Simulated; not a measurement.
{"formula": "BaSrCaFeO6", "space_group": "F-43m", "property": "optical response and colour of a metal", "method": {"name": "r²SCAN+U (U = 2.5 eV on Fe)", "program": "dft", "known_error": "In our tests on 21 metals, its reflectance near 633 nm missed the measured one by 4 percentage points in the median, but by 19 to 28 in copper, TiN and AuAl₂, and in an earlier test by 38 in VN."}, "notes": ["The spectrum is that of independent particles, without local fields or spin–orbit coupling. The free electrons' damping isn't calculated, but taken as 0.1 eV. The transitions between bands are smeared by 0.1 eV, and their lifetimes, which would smooth peaks and dips, are left out.", "A reflectance is a flat surface's at normal incidence, and the colour is that of its mirror reflection in daylight. They and ε are means over polarisations. The film is free-standing and has that mean ε, and the sunlight is AM1.5G. The sphere is far smaller than the wavelength, and a value for a range is a mean over photon energy.", "These are the figures of the magnetic order that is given, and can change much with that order. The plasma energy and colour can be far off if the moments are false.", "The lowest plasmon is taken as the first energy at which ε₁ rises through zero with an ε₂ under 2, or under 5 if that zero is sharp. The strongest peak of energy loss can lie far higher.", "The remaining notes are on the crystal's structure and ground state.", "r²SCAN+U can choose the wrong magnetic order, or give one to a crystal that really has none."], "caution": "The crystal's structure or ground state is in some doubt; see the notes after the results.", "values": {"unscreened_plasma_energy_of_free_electrons_eV": 1.67, "lowest_plasmon_eV": 0.96, "interband_onset_eV": null, "width_of_clear_window_above_plasmon_eV": 0.0, "reflectance_percent": {"450 nm": 36, "550 nm": 24, "633 nm": 18, "650 nm": 17}, "permittivity_at_633_nm": {"ε1": 6.1, "ε2": 0.05}, "interband_ε2": {"0.5 eV": 4.2, "0.75 eV": 3.4, "1 eV": 1.1, "1.25 eV": 0.75, "1.5 eV": 0.21, "2 eV": 0.04, "3 eV": 8.9, "5 eV": 4.7}, "colour_CIELAB": {"L*": 56, "a*": -2, "b*": -16, "C*": 16}, "sunlight_absorbed_by_an_opaque_piece_percent": 78, "daylight_through_a_10_nm_film_percent": 77, "absorption_of_a_small_sphere_in_water_um2_per_um3": {"400 to 700 nm": 8.6, "700 to 1350 nm": 3.2}, "mean_interband_ε2_from_800_to_2500_nm": 1.9}, "structure": {"cell": {"a": 8.15}, "sites": [["Ba", "4a", 0, 0, 0], ["Sr", "4b", 0.5, 0.5, 0.5], ["Ca", "4c", 0.25, 0.25, 0.25], ["Fe", "4d", 0.75, 0.75, 0.75], ["O", "24g", 0.5243, 0.25, 0.25]], "relaxed_in": "r²SCAN+U (U = 2.5 eV on Fe)", "starting_structure": "a calculated one from the Materials Project"}, "ground_state": {"method": "r²SCAN+U", "program": "dft", "energy_above_hull_meV_per_atom": 98, "magnetic_order": "ferromagnetic"}, "notes_on_the_results": {"notes": ["With the transitions between bands, the lowest plasmon lies at 0.96 eV, where the mean ε₁ rises through zero and ε₂, with the free electrons' part, is 1.7.", "Up to 8 eV, the mean ε₂ of the transitions between bands has local peaks of 11 at 2.9 eV, 4.9 at 5.0 eV and 3.4 at 6.3 eV. It is already over 1 at 0.3 eV, the lowest energy that is looked at, so no onset is given. But it falls under 1 higher up. Counting only energies below 5 eV, it stays there longest from 1.03 eV, and that stretch ends at 2.28 eV. It is over 1 at the plasmon, so no clear window, in which it would stay under 1, opens there.", "Between 0.5 and 5 eV, a small sphere of it in water absorbs with its most prominent peak at 3.21 eV, where its cross-section for each volume is 47 μm² per μm³ and ε is −0.06 + 4.7i. The sphere's plasmon needs ε₁ near −3.5 and a small ε₂.", "The remaining notes are on the crystal's structure and ground state.", "The Fe ions lie on a symmetry axis and, by a rough count from the net moment, may have their d level partly filled. Uniform strains that split it led to no clearly lower state, but no run started from a Jahn–Teller distortion that alternates from ion to ion. So r²SCAN+U could have missed a gap that needs such a distortion, or an order of the orbitals or charges.", "The crystal comes out as a metal with its U, which suits insulators: a U favours moments, and an order of charges or orbitals that would open a gap can be missed."]}, "run_times": {"this_property": ["r²SCAN+U single point with independent-particle optics (10 atoms, 1,024 k-points, 63 empty bands, k·p interpolation between the k-points, spin-polarised): 21 min on 4 vCPUs (AMD EPYC)."]}}